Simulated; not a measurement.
{"property": "capture of carriers at a defect's level", "host": "zinc-blende GaAs", "formula": "GaAs", "space_group": "F-43m", "defect": "Mo on a site of Ga", "symbol": "Mo_Ga", "level": "(0/-1)", "series": ["Capture at the levels of Mo_Ga in zinc-blende GaAs", "Capture at the (0/-1) level of Mo_Ga in zinc-blende GaAs, alone and with a neighbouring defect", "Capture at the (0/-1) level of defects on a site of Ga in zinc-blende GaAs", "Capture at the (0/-1) level of Mo on a cation's site, in several hosts"], "method": "Every value is calculated by DFT, and not measured, in our plane-wave PAW DFT code. Each is under its method's name: the screened hybrid HSE06; DD-r²SCAN, which is r²SCAN with a share of 1/ε∞ = 0.086 of unscreened exact exchange; the middle-range hybrid HISS; or plain r²SCAN, whose gap is too narrow. The cell has 216 sites, on r²SCAN's lattice, with one mean-value k-point and smooth cutoffs centred on 300 eV (HSE06 and HISS) and 450 eV (DD-r²SCAN and r²SCAN). The defect's runs and the band edges take large frozen cores for As. Each charge's start came from a search of many sites, shapes and spins in r²SCAN and HSE06. HSE06 relaxed those starts. To find two states that a downhill path joins, one charge's structure is then given the other charge and relaxed. Each method relaxed both states at those spins, and followed each along the line through the minima, with closed shells kept unpolarised. Lower electronic states were searched for at both minima's structures, and not at the other points. The points take a looser SCF tolerance than the default, which moved a test's energy by under 0.2 meV. Where the carrier leaves its orbital on the defect, the difference of the two curves is extended as a straight line. Levels have Kumagai and Oba's correction (Phys. Rev. B 89, 195205), and count from that method's own band edges. The ions beyond the cell are added, as a second vibration that a point charge displaces, to the relaxation energies, Huang–Rhys factors, light, barriers and cross-sections. Cross-sections follow Alkauskas, Yan and Van de Walle (Phys. Rev. B 90, 075202), on each method's anharmonic curves. All take HSE06's electron–phonon coupling with the bands within 26 meV of the edge, uncorrected for the cell's charge, and a point charge's Sommerfeld factor at HSE06's harmonic mean mass. That analysis is by our own code. There is no spin–orbit coupling, dispersion term, vibrational entropy or narrowing of the gap by vibrations.", "lab_check": {"result": "This kind missed most of the marks that were set before it was compared with measurements. Only its levels passed. The figures are HSE06's, mostly for Si, Ge and GaN, and no gate oxide or silicon nitride was checked.", "levels": "Passed in HSE06 and DD-r²SCAN, and missed in the other two. 55 of 57 were found, and missed by 0.13 eV on average (10% of the gap), and by up to 0.67. DD-r²SCAN's missed by 0.13, HISS's by 0.18 and r²SCAN's by 0.28. Differences within a host missed by 0.14 eV, which is 90% of their mean size, though those over 0.2 eV had the right sign in 93% of pairs. The only three in oxides (Ga₂O₃ and ZnO) were all about 0.4 eV too shallow (34 to 71% of their depth). HSE06's gaps of GaN and AlN are 8% too narrow, and the other hybrids' 5 to 16% too wide. Oxides' gaps may be further off.", "relaxation_energies": "Missed. 20 were too large by 0.17 eV on average (53% of the measured mean), as an offset and not a factor, and the other hybrids' were larger still. In GaN about 0.07 eV of that comes from how the measured ones are defined. Changes within a host were good to 28%, and those over 0.1 eV had the right sign in 96% of pairs. Ten phonon energies were 37% too low, largely as they leave out the ions beyond the cell.", "light": "Missed. All 16 energies were too low, by 0.45 eV on average (17%; DD-r²SCAN's missed by 12% and HISS's by 11%) and by up to 1.3 in ZnO, though changes over 0.2 eV within a host all had the right sign. Ten widths in GaN were within 11% on average, but their order was unreliable.", "cross_sections": "Missed badly. 30 of 44 got a value. The 16 that release under three times their relaxation energy were off by a median factor of 10, and by up to 10⁵. The other 14 were off by a median factor of about 6,000, and by up to 10¹⁰ or more, nearly all too low, as were all 7 at attractive centres.", "barriers": "Missed. The cross-sections' own had a value for only 11, which missed by 0.02 eV on average, or as much as their size. Of the 16 classical barriers on the curves, 8 were under 0.1 eV, and the rest were 0.12 to 2.3 eV. So a high barrier or a small cross-section here doesn't show that the real capture is slow."}, "known_error": "A random sample, of 69 levels of 25 defects, was repeated in HSE06 in a cell about twice as large, at one k-point. In gaps over 2 eV the levels moved by 0.3% of the gap on average, the relaxation energies by 1.5% of their mean and the barriers by 5% of theirs. In narrower gaps those were 1.3%, 7% and 27%, the last mostly in a few cases. Cross-sections typically moved under twofold, but at worst by over 10⁵ (in Ge). By the later, fuller set of those repeats, about one in nine distances between the minima, and one in seven Huang–Rhys factors, moved by 10% or more. Searching 26 crossings in all coordinates changed their barriers by about 20% of their mean, and lowered 5 by over 0.1 eV. In a small cell, VASP's HSE06 repeated 172 sums of the two relaxation energies to 0.3% of their mean in the wider gaps, and to 0.5% in the narrower. In one more it ended in another electronic state, and was 55% higher. A barrier that rests on an extended curve is rough. Searching 47 defects again, with three times the random moves, found a state that was over 0.1 eV lower at 5 of their 154 stable charges (3%), all in oxides.", "definitions": "Q is the mass-weighted distance along the straight line from the higher charge's minimum (x = 0) to the lower's (x = 1). A charge's relaxation energy is its energy at the other's structure above its own minimum. Its phonon energy is from the cell's curvature along Q about that minimum, and its Huang–Rhys factor counts the phonons in its relaxation. A barrier on the curves is the least classical energy at which the two states meet, with the carrier at its band's edge. Tunnelling or a crossing off the line can make a real activation energy far lower, and a repulsive centre's field adds to it. Marcus's is (released − λ)²/4λ, for the mean relaxation energy λ, where the two are within twofold. A capture is inverted if it releases more than the final charge's relaxation energy. Light's energies are vertical ones, between the level and that band's edge. They're given where they lie in the gap and both charges keep the carrier on the defect, and don't show that it glows. A width is at half height, for a Gaussian. It takes one vibration along the line for all those in the cell, and so is narrower than they would give wherever soft and stiff ones both take part. A cross-section is for direct capture by many phonons alone, into one final structure, and is the coefficient over √(3kT/m), with the density-of-states mass. It leaves out capture through excited or hydrogen-like states, other vibrations, Auger capture and light, so a real one can be far larger. The carrier is taken to be in its band, though many oxides trap holes by themselves. A host's atom between the sites, with an empty site beside it, has sometimes just swung aside by about 1 Å, with its bonds whole. A small v is a vacancy.", "notes_with_values_in_HSE06_unless_they_name_another_method": ["Some of these results are doubtful; see the notes after them."], "band_gap_eV": {"HSE06": 1.35, "DD-r²SCAN": 1.35, "HISS": 1.72, "r²SCAN": 0.96}, "level_above_valence_band_eV": {"HSE06": 1.24, "DD-r²SCAN": 1.25, "HISS": 1.46, "r²SCAN": 1.01}, "distance_between_the_minima_u½Å": {"HSE06": 1.05, "DD-r²SCAN": 1.03, "HISS": 1.04, "r²SCAN": 1.01}, "longest_move_of_an_atom_Å": {"HSE06": 0.04, "DD-r²SCAN": 0.04, "HISS": 0.03, "r²SCAN": 0.04}, "part_of_each_relaxation_energy_from_ions_beyond_the_cell_eV": 0.01, "states": [{"charge": 0, "net_spin_μB": 1, "structure_in_HSE06": "One Mo lies on a 4-fold site of Ga, with 4 As at 2.45 to 2.46 Å.", "relaxation_energy_eV": {"HSE06": 0.07, "DD-r²SCAN": 0.07, "HISS": 0.07, "r²SCAN": 0.06}, "phonon_energy_meV": {"HSE06": 20, "DD-r²SCAN": 20, "HISS": 21, "r²SCAN": 20}, "Huang_Rhys_factor": {"HSE06": 3.1, "DD-r²SCAN": 3.0, "HISS": 3.1, "r²SCAN": 2.9}}, {"charge": -1, "net_spin_μB": 0, "structure_in_HSE06": "One Mo lies on a 4-fold site of Ga, with 4 As at 2.43 to 2.44 Å.", "relaxation_energy_eV": {"HSE06": 0.07, "DD-r²SCAN": 0.07, "HISS": 0.07, "r²SCAN": 0.06}, "phonon_energy_meV": {"HSE06": 20, "DD-r²SCAN": 21, "HISS": 21, "r²SCAN": 20}, "Huang_Rhys_factor": {"HSE06": 3.1, "DD-r²SCAN": 3.0, "HISS": 3.1, "r²SCAN": 2.9}}], "electron_capture": {"reaction": "Mo_Ga(0) + e⁻ → Mo_Ga(-1)", "centre": "neutral", "energy_released_eV": {"HSE06": 0.11, "DD-r²SCAN": 0.09, "HISS": 0.26, "r²SCAN": -0.06}, "barrier_on_the_curves_eV": {"HSE06": 0.01, "DD-r²SCAN": 0.0, "HISS": 0.12, "r²SCAN": 0.06}, "Marcus's_barrier_eV": {"HSE06": 0.01, "DD-r²SCAN": 0.0, "HISS": 0.12, "r²SCAN": 0.06}, "emitted_light_eV": {"HISS": 0.18}, "its_width_at_0_K_eV": {"HISS": 0.1}, "absorbed_light_that_frees_the_carrier_eV": {"HSE06": 0.18, "DD-r²SCAN": 0.16, "HISS": 0.33}, "doubts_on_the_cross_section": "The coupling along the line is very weak, as it is where symmetry forbids it, so other vibrations, or a band just past the edge, may carry the capture. With the coupling at Mo_Ga(0) instead, HSE06 gives 4.4e-19 cm².", "direct_multiphonon_cross_section_at_300_K_cm²": {"HSE06": 1.9e-20, "DD-r²SCAN": 1.9e-20, "HISS": 1.6e-21, "r²SCAN": 1.2e-22}, "its_range_among_the_hybrids_in_decades": 1.1, "in_HSE06": {"coupling_eV_per_u½Å": 0.0, "coupling_taken_at": "Mo_Ga(-1)", "Sommerfeld_factor_at_300_K": 1.0, "coefficient_at_300_K_cm³_per_s": 9.2e-13, "cross_section_cm²": {"150 K": 2.7e-20, "450 K": 1.5e-20}, "its_activation_energy_near_300_K_eV": -0.01}}, "hole_capture": {"reaction": "Mo_Ga(-1) + h⁺ → Mo_Ga(0)", "centre": "attractive", "energy_released_eV": {"HSE06": 1.24, "DD-r²SCAN": 1.25, "HISS": 1.46, "r²SCAN": 1.01}, "barrier_rests_on_an_extended_curve_in": "HSE06, DD-r²SCAN and r²SCAN", "barrier_on_the_curves_eV": {"HSE06": "over 2.5", "DD-r²SCAN": "over 2.5", "HISS": "over 2.5", "r²SCAN": "over 2.5"}, "Marcus's_barrier_eV": {"HSE06": "over 2.5", "DD-r²SCAN": "over 2.5", "HISS": "over 2.5", "r²SCAN": "over 2.5"}, "emitted_light_eV": {"HSE06": 1.17, "DD-r²SCAN": 1.19, "HISS": 1.39, "r²SCAN": 0.95}, "its_width_at_0_K_eV": {"HSE06": 0.09, "DD-r²SCAN": 0.09, "HISS": 0.1, "r²SCAN": 0.09}, "absorbed_light_that_frees_the_carrier_eV": {"HSE06": 1.3, "DD-r²SCAN": 1.32, "HISS": 1.53}, "doubts_on_the_cross_section": "In HSE06 the capture releases over three times its relaxation energy, where one vibration gives far too little, and other routes usually take over. The coupling along the line is very weak, as it is where symmetry forbids it, so other vibrations, or a band just past the edge, may carry the capture. An attractive centre often captures much faster through its hydrogen-like states.", "direct_multiphonon_cross_section_at_300_K_cm²": {"HSE06": "under 1e-24", "DD-r²SCAN": "under 1e-24", "HISS": "under 1e-24", "r²SCAN": "under 1e-24"}, "in_HSE06": {"coupling_eV_per_u½Å": 0.0006, "coupling_taken_at": "Mo_Ga(0)", "Sommerfeld_factor_at_300_K": 4.5}}, "agreement_between_methods": {"the_level_lies": {"in the gap's upper half": "HSE06, DD-r²SCAN and HISS", "outside the gap": "r²SCAN"}, "the_lower_barrier_on_the_curves_is": {"the electron's": "HSE06, DD-r²SCAN, HISS and r²SCAN"}, "the_electron's_capture_is": {"inverted": "HSE06, DD-r²SCAN and HISS", "not inverted": "r²SCAN"}, "the_hole's_capture_is": {"inverted": "HSE06, DD-r²SCAN, HISS and r²SCAN"}, "range_of_λ_among_the_hybrids_as_percent_of_its_mean": 5}, "atoms_in_HSE06": {"orbital_that_takes_the_carrier": "By Löwdin's projections at x = 0.5 and one k-point, which can make like atoms differ, it has 74% on Mo1 (mostly d), and 2% on the half of the atoms that is furthest from the defect.", "bonds_and_near_distances_that_change_most_Å_from_0_to_-1": ["Ga4–As4 2.470 → 2.447", "Ga1–As2 2.470 → 2.448", "As1–Ga2 2.469 → 2.448", "Ga3–As3 2.469 → 2.448", "As2–Mo1 2.455 → 2.434", "As3–Mo1 2.455 → 2.434"], "columns": "atom | place at x = 0, in Å from the defect's middle | move to x = 1, in Å | moments at x = 0 and 1, in μB | Bader charges likewise", "nearest_atoms": ["Mo1 | 0.00 0.00 0.00 | 0.00 0.01 0.00 | 0.85 0.00 | 0.82 0.68", "As1 | 1.42 -1.41 -1.42 | -0.01 0.01 0.01 | 0.01 0.00 | -0.79 -0.78", "As2 | 1.41 1.43 1.41 | -0.01 -0.02 -0.01 | 0.01 0.00 | -0.79 -0.78", "As3 | -1.42 -1.41 1.42 | 0.01 0.01 -0.01 | 0.01 0.00 | -0.79 -0.78", "As4 | -1.42 1.42 -1.42 | 0.01 -0.01 0.01 | 0.01 0.00 | -0.80 -0.79", "Ga1 | 2.84 -0.01 2.84 | -0.01 0.03 -0.01 | 0.01 0.00 | 0.81 0.79", "Ga2 | 2.84 0.02 -2.85 | -0.01 -0.03 0.01 | 0.01 0.00 | 0.80 0.79", "Ga3 | -2.85 0.02 2.84 | 0.01 -0.03 -0.01 | 0.01 0.00 | 0.80 0.79", "Ga4 | -2.84 -0.01 -2.84 | 0.01 0.03 0.01 | 0.01 0.00 | 0.81 0.79"]}, "curves_in_HSE06": {"columns": "x | Q in u½Å | the cell's energy in eV above its own minimum, of Mo_Ga(0) | of Mo_Ga(-1). Brackets mark a point that the curve leaves out, as one charge's electrons are changing their state there or before it, and a dash one that wasn't obtained.", "points": ["-7.31 | -7.65 | 2.587 | 3.384", "-5.29 | -5.54 | 1.390 | 1.992", "-3.42 | -3.58 | 0.592 | 1.005", "-1.63 | -1.70 | 0.137 | 0.363", "0.00 | 0.00 | 0.000 | 0.054", "0.25 | 0.26 | 0.003 | 0.030", "0.50 | 0.52 | 0.013 | 0.013", "0.75 | 0.79 | 0.030 | 0.003", "1.00 | 1.05 | 0.053 | 0.000", "2.61 | 2.73 | 0.368 | 0.143", "4.29 | 4.49 | 1.008 | 0.606", "5.98 | 6.26 | (1.950) | 1.405", "7.73 | 8.10 | – | 2.605"]}, "host_crystal": {"primitive_cell_Å": ["2.8340 -2.8341 0.0000", "-2.8340 0.0000 -2.8340", "2.8340 2.8341 0.0000"], "supercell_matrix": [[3, 6, 3], [3, 0, 3], [3, 0, -3]], "nearest_image_Å": 17, "means_over_directions_in_r²SCAN": {"optical_permittivity": 11.67, "static_permittivity": 13.6, "mean_longitudinal_optical_phonon_meV": 36}, "masses_of_one_band_and_valley_in_HSE06": {"electron": {"density_of_states": 0.061, "harmonic_mean": 0.061}, "hole": {"density_of_states": 0.58, "harmonic_mean": 0.13}}}, "notes_on_the_results": {"notes_with_values_in_HSE06_unless_they_name_another_method": ["In the search for starts Mo_Ga(0) had another spin within 0.1 eV, so its spin is undecided.", "In r²SCAN the level lies outside the gap, so one of the two charges would give up its carrier to a band.", "In this host bonds that should be equal can come out slightly unequal. "]}, "run_times": ["HSE06 relaxation and search for lower electronic states in our DFT code, 3 runs (216 atoms): 91 to 93 s each on one H100.", "HSE06 in our DFT code: both charges' relaxations, the points of both curves, and the searches for lower electronic states (216 atoms): 565 s on one H100.", "HSE06 relaxation of the perfect supercell, and band edges in the primitive cell, in our DFT code (216 atoms): 13 s on one H200.", "HSE06 electron–phonon couplings with the band edges in our DFT code (216 atoms): 208 s on one H100.", "DD-r²SCAN in our DFT code: both charges' relaxations, the points of both curves, and the searches for lower electronic states (216 atoms): 1,011 s on one H100.", "DD-r²SCAN relaxation of the perfect supercell, and band edges in the primitive cell, in our DFT code (216 atoms): 23 s on one H100.", "HISS in our DFT code: both charges' relaxations, the points of both curves, and the searches for lower electronic states (216 atoms): 719 s on one H100.", "HISS relaxation of the perfect supercell, and band edges in the primitive cell, in our DFT code (216 atoms): 24 s on one H100.", "r²SCAN in our DFT code: both charges' relaxations, the points of both curves, and the searches for lower electronic states (216 atoms): 7,681 s on 32 vCPUs (AMD EPYC 9755).", "r²SCAN relaxation of the perfect supercell, and band edges in the primitive cell, in our DFT code (216 atoms): 41 s on 32 vCPUs (AMD EPYC)."]}